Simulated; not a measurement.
{"series": "AlCpCl* (Cp is cyclopentadienyl, C5H5), on the clean faces of conductors", "what_changes": "the face", "about": "These values are gathered from the members' own records, and the series may have further members that aren't given here. A pair of members is compared in the methods that have both. The methods disagree on it if two put it in opposite orders, each by more than any stated margin, and it's otherwise too close to tell if one is within that margin. Signs are counted likewise. A percentage is null where the mean size is within the margin. Agreement between methods doesn't show that they're right.", "quantities": [{"quantity": "the energy of Al(solid) + 5 CH4(g) + HCl(g) → AlCpCl* + 8 H2(g), in eV", "methods_and_checks": ["Plane-wave PAW DFT. rev-vdW-DF2 made the structures and vibrations, from starts that learned potentials proposed, and r²SCAN+rVV10, optB88-vdW and RPBE are single points on those structures. optB88-vdW is close kin to rev-vdW-DF2, so their agreement shows little, and RPBE has no dispersion, so it binds large fragments too weakly. A star marks what is adsorbed. Each fragment is alone in its cell on a clean face, where a film that grows is crowded and rough. Energies are electronic, with no zero-point energy unless they say so. Against 9 binding energies of H, O and small molecules on Ru, Rh and Ir, derived from measurements, the mean absolute error was 0.33 eV (29% of the mean size) in rev-vdW-DF2, 0.49 (43%) in r²SCAN+rVV10, 0.33 (29%) in optB88-vdW and 0.29 (25%) in RPBE. In rev-vdW-DF2, all of them were too strong. RPBE's error is mostly that of NH₃ and two alkanes, which it binds too weakly or not at all. In rev-vdW-DF2, 7 differences between them of over 0.2 eV (0.61 on average) were 25% off, and 100% had the right sign. So rev-vdW-DF2 missed our pass mark (0.2 eV and 25%, with differences under 50% off and 85% right in sign). Trends between faces are barely tested. No measured case had a halogen, a precursor or a large ligand, or was on Mo or a compound. In all 26 whole reactions that were checked against tabulated enthalpies (of metal halides, carbonyls and RuO₄), all four methods put the way from the gaseous precursor to the film too far uphill, by a mean 1.6 to 1.9 eV a molecule (47% to 57% of the mean size). Their spread doesn't show this error, and how it's shared among the steps is unknown."], "members": [{"member": "Al₃Sc(111)", "note": "In DFT 1 of its 5 starts didn't stay whole, and the lowest of those became Al(Cp)* + Cl*, so this minimum may be a high and short-lived one, whose energy is no guide to how strongly the face binds it.", "rev-vdW-DF2": 3.34, "r²SCAN+rVV10": 4.02, "optB88-vdW": 3.11, "RPBE": 5.05}, {"member": "Al₃Ta(110)", "rev-vdW-DF2": 3.3, "r²SCAN+rVV10": 3.95, "optB88-vdW": 3.16, "RPBE": 4.96}, {"member": "Al₃Ti(110)", "rev-vdW-DF2": 3.08, "r²SCAN+rVV10": 3.75, "optB88-vdW": 2.94, "RPBE": 4.72}, {"member": "CoAl(110)", "note": "It has a ring that lies on the slab, and holds its Al by only one carbon, so it's well on the way to splitting.", "rev-vdW-DF2": 1.84, "r²SCAN+rVV10": 2.1, "optB88-vdW": 1.88, "RPBE": 4.01}, {"member": "D0₂₃-ZrAl₃(110)", "rev-vdW-DF2": 3.13, "r²SCAN+rVV10": 3.8, "optB88-vdW": 2.99, "RPBE": 4.74}, {"member": "IrAl(110)", "note": "It has a ring that lies on the slab, and holds its Al by only one carbon, so it's well on the way to splitting.", "rev-vdW-DF2": 1.56, "r²SCAN+rVV10": 1.78, "optB88-vdW": 1.63, "RPBE": 3.67}, {"member": "NiAl(100)", "note": "It has a ring that lies on the slab, and holds its Al by only one carbon, so it's well on the way to splitting.", "rev-vdW-DF2": 2.23, "r²SCAN+rVV10": 2.89, "optB88-vdW": 1.98, "RPBE": 4.35}, {"member": "NiAl(110)", "rev-vdW-DF2": 3.28, "r²SCAN+rVV10": 3.83, "optB88-vdW": 3.08, "RPBE": 4.95}, {"member": "Ni₂Al₃(10-11)", "rev-vdW-DF2": 3.14, "r²SCAN+rVV10": 3.81, "optB88-vdW": 2.89, "RPBE": 4.87}, {"member": "RhAl(110)", "note": "It has a ring that lies on the slab, and holds its Al by only one carbon, so it's well on the way to splitting. In DFT 1 of its 5 starts didn't stay whole, and the lowest of those became AlCl* + (Cp)*, so this minimum may be a high and short-lived one, whose energy is no guide to how strongly the face binds it.", "rev-vdW-DF2": 2.17, "r²SCAN+rVV10": 2.54, "optB88-vdW": 2.18, "RPBE": 4.29}, {"member": "RuAl(100)", "rev-vdW-DF2": 3.58, "r²SCAN+rVV10": 4.27, "optB88-vdW": 3.33, "RPBE": 5.15}, {"member": "RuAl(110)", "note": "It has a ring that lies on the slab, and holds its Al by only one carbon, so it's well on the way to splitting. In DFT 1 of its 5 starts didn't stay whole, and the lowest of those became AlCl* + (Cp)*, so this minimum may be a high and short-lived one, whose energy is no guide to how strongly the face binds it.", "rev-vdW-DF2": 1.91, "r²SCAN+rVV10": 2.42, "optB88-vdW": 1.9, "RPBE": 4.09}, {"member": "γ-TiAl(110)", "note": "In DFT 1 of its 4 starts didn't stay whole, and the lowest of those became Al(Cp)* + Cl*, so this minimum may be a high and short-lived one, whose energy is no guide to how strongly the face binds it.", "rev-vdW-DF2": 3.11, "r²SCAN+rVV10": 3.74, "optB88-vdW": 2.95, "RPBE": 4.71}, {"member": "η₂-CuAl(001)", "rev-vdW-DF2": 3.56, "r²SCAN+rVV10": 4.2, "optB88-vdW": 3.33, "RPBE": 4.99}, {"member": "θ-CuAl₂(001)", "rev-vdW-DF2": 3.65, "r²SCAN+rVV10": 4.36, "optB88-vdW": 3.42, "RPBE": 5.01}, {"member": "θ-CuAl₂(101)", "rev-vdW-DF2": 3.58, "r²SCAN+rVV10": 4.18, "optB88-vdW": 3.37, "RPBE": 5.08}], "agreement": {"margin": 0.05, "all methods but RPBE": {"on_each_member's_sign": {"agree": 16, "disagree": 0}, "on_each_pair's_order": {"agree": 103, "disagree": 2, "too_close_to_tell": 15}}, "all methods": {"on_each_member's_sign": {"agree": 16, "disagree": 0}, "on_each_pair's_order": {"agree": 95, "disagree": 6, "too_close_to_tell": 19}}, "r²SCAN+rVV10 against rev-vdW-DF2": {"on_each_member's_sign": {"agree": 16, "disagree": 0}, "on_each_pair's_order": {"agree": 108, "disagree": 0, "too_close_to_tell": 12}, "mean_difference": 0.574, "mean_absolute_difference_as_percent_of_the_mean_size": 19.8, "mean_absolute_difference_in_changes_between_members_as_percent_of_their_mean_size": 20.2}, "optB88-vdW against rev-vdW-DF2": {"on_each_member's_sign": {"agree": 16, "disagree": 0}, "on_each_pair's_order": {"agree": 105, "disagree": 1, "too_close_to_tell": 14}, "mean_difference": -0.145, "mean_absolute_difference_as_percent_of_the_mean_size": 5.5, "mean_absolute_difference_in_changes_between_members_as_percent_of_their_mean_size": 15.6}, "RPBE against rev-vdW-DF2": {"on_each_member's_sign": {"agree": 16, "disagree": 0}, "on_each_pair's_order": {"agree": 101, "disagree": 3, "too_close_to_tell": 16}, "mean_difference": 1.76, "mean_absolute_difference_as_percent_of_the_mean_size": 60.7, "mean_absolute_difference_in_changes_between_members_as_percent_of_their_mean_size": 40.4}}}]}